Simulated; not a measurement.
{"formula": "BiTeCl", "space_group": "P6_3mc", "property": "a calculation that gave no result", "of": {"calculation": "a switching path"}, "method": {"name": "a switching path, for the crystal as relaxed in r²SCAN+rVV10", "program": "The DFT code for the ground state"}, "notes": ["The remaining notes are on the crystal's structure and ground state.", "Without spin–orbit coupling, the gap in r²SCAN+rVV10 of a compound of Pb, Bi or Po can be far wider than the real one, as it is in PbTe and Bi₂Te₃.", "With spin–orbit coupling a gap in r²SCAN+rVV10 is usually too narrow, so it needn't be nearer the real one than the gap without."], "structure": {"cell": {"a": 4.257, "c": 12.628}, "sites": [["Bi", "2b", "1/3", "2/3", 0], ["Te", "2b", "1/3", "2/3", 0.3619], ["Cl", "2a", 0, 0, 0.1324]], "relaxed_in": "r²SCAN+rVV10", "starting_structure": "a calculated one from the Materials Project"}, "ground_state": {"method": "r²SCAN+rVV10", "program": "dft", "energy_above_hull_meV_per_atom": 0, "magnetic_order": "none"}, "notes_on_the_results": {"notes": ["The polarisation would be the change from a reference, a non-polar structure halfway to the reversed crystal, and each one that DFT was given couldn't be relaxed, or changed too far as it relaxed. The search found only far references, which take a large shear, or a shift of over 1.2 Å for some atom or 0.56 Å as a root mean square. A real crystal may well not switch by so long a route. Of three far references that were found, DFT was given only the nearest two."]}, "run_times": {"this_calculation": ["The learned potential PET-OMat, screening of polarisation-switching paths (6 atoms, 3 paths): 14 s on 4 vCPUs (Intel Xeon).", "r²SCAN+rVV10 relaxation, 4 runs (6 atoms): from 9 s (294 k-points, 5 steps) to 57 s (54 k-points, 16 steps) on 4 vCPUs (Intel Xeon), summing to 2.1 min.", "r²SCAN+rVV10 relaxation, 2 runs (6 atoms): 8 s (108 k-points, 7 steps) and 11 s (216 k-points, 6 steps) on 16 vCPUs (AMD EPYC).", "Together these used 14 vCPU-minutes."]}}